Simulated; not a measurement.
{"formula": "Rb2SiOS2", "space_group": "C2/m", "property": "spin–orbit splittings at the band edges", "method": {"name": "r²SCAN with spin–orbit coupling", "program": "dft", "known_error": "In our tests on 11 semiconductors with no atom heavier than tellurium, r²SCAN's split-off energies were typically 5% under the measured ones (in Carrier and Wei, arXiv:cond-mat/0403409), while its gaps are usually too narrow, and its spin splittings have had only one test against measurement (Sakano et al., arXiv:1205.3005)."}, "notes": ["The bands, and so the gap, were made self-consistent with spin–orbit coupling, with no atom moved.", "The crystal has an inversion, which with time reversal keeps every level twofold, so no band's spins are split.", "Coordinates of k are in the reciprocal axes of the conventional cell.", "The remaining notes are on the crystal's structure and ground state.", "The gap in r²SCAN+rVV10 is typically 20 to 30% too narrow, by our tests."], "values": {"r²SCAN_gap_without_the_coupling_eV": 4.02, "r²SCAN_gap_with_the_coupling_eV": 4.02, "valence_top_at": "zone-boundary point k = (1, 0, −0.5)", "conduction_bottom_at": "Γ", "valence_spin_splitting_meV": 0, "valence_spin_splitting_coefficient_α_eV_Å": 0, "conduction_spin_splitting_meV": 0, "conduction_spin_splitting_coefficient_α_eV_Å": 0}, "structure": {"cell": {"a": 13.366, "b": 6.597, "c": 9.379, "beta": 129.75}, "sites": [["Rb", "4i", 0.0683, 0, 0.3239], ["Rb", "4i", 0.2966, 0, 0.1956], ["Si", "4i", 0.3976, 0, 0.8409], ["O", "4g", 0, 0.3188, 0], ["S", "4i", 0.2177, 0, 0.7775], ["S", "4i", 0.3928, 0, 0.6161]], "relaxed_in": "r²SCAN+rVV10", "starting_structure": "a calculated one, made by putting other elements into a structure from the Materials Project or the Crystallography Open Database and relaxing it with the learned potential PET-OMat"}, "ground_state": {"method": "r²SCAN+rVV10", "program": "dft", "energy_above_hull_meV_per_atom": 50, "magnetic_order": "none"}, "notes_on_the_results": {"notes": ["Without the coupling, neither edge is a threefold level that lies clear of the other bands, so no split-off energy is given."]}, "run_times": {"this_property": ["r²SCAN single point, 2 runs (12 atoms): 7 s (36 k-points) and 14 s (144 k-points) on 4 vCPUs (AMD EPYC).", "r²SCAN single point with band energies (12 atoms, 36 k-points, bands at 84 k-points): 8 s on 16 vCPUs (AMD EPYC).", "r²SCAN single point with band energies (12 atoms, 36 k-points, bands at 34 k-points): 15 s on 4 vCPUs (AMD EPYC).", "r²SCAN+SOC single point with band energies (12 atoms, 36 k-points, with a search for the band edges over many further k-points): 15 s on 16 vCPUs (AMD EPYC).", "Together these used 8.5 vCPU-minutes."]}}